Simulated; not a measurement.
{"formula": "La3In", "space_group": "Pm-3m", "property": "phonon-limited electrical resistivity", "method": {"name": "An attempt at harmonic phonons and their coupling to the electrons by linear response in r²SCAN, without spin–orbit coupling, and then at the Boltzmann equation, whose result our own script scales to the converged plasma energy", "program": "dft", "known_error": "In our tests it gave 0.35 to 1.6 times the measured resistivities of 37 compounds, and typically 0.85 times."}, "notes": ["The remaining notes are on the crystal's structure and ground state.", "A real form can lie above another if it is made at high pressure or temperature. DFT can also misrank two forms, as r²SCAN puts rutile above anatase, and hcp Co above bcc."], "caution": "Some of these results are doubtful; see the notes after them.", "values": {"resistivity_300K_microohm_cm": null}, "structure": {"cell": {"a": 5.081}, "sites": [["La", "3c", 0, 0.5, 0.5], ["In", "1a", 0, 0, 0]], "relaxed_in": "r²SCAN", "starting_structure": "a measured one from the Crystallography Open Database"}, "ground_state": {"method": "r²SCAN", "program": "dft", "energy_above_hull_meV_per_atom": 6, "magnetic_order": "ferromagnetic", "kind_of_order_is_decided_in_this_method": false}, "notes_on_the_results": {"notes": ["No value is given. The ground state has moments, which a run in PBEsol didn't keep, and this calculation is of the crystal without them.", "The run's numbers follow all the same. They may be far off.", "The DFT code relaxed the crystal again in r²SCAN, where its volume is 0.5% smaller. Linear response gave its harmonic phonons and their coupling to the electrons, on a mesh that stands for a supercell 15 Å wide. The electrons' smearing of 0.4 eV, with which the phonons were calculated, can hide a weak charge-density wave. For the sums over the Fermi surface, the phonons and their coupling were interpolated onto a much denser mesh.", "By the Boltzmann equation, phonons give a perfect crystal 213 μΩ cm at 300 K.", "Carriers, in r²SCAN: a plasma energy of 3.90 eV, 1.91 states per eV per atom at the Fermi level, and a root mean square speed of 0.32 × 10⁶ m/s. The density of states is averaged over much less than 0.1 eV, and a mean over that range differs from it.", "Scattering: λ = 3.46, and λ_tr = 3.22 with each collision counted by how much it turns the current. Half of λ_tr comes from phonons under 5.8 meV. The lifetime, by Drude's formula, is 1.51 fs.", "In μΩ cm, the resistivity is 1207 λ_tr over the square of the plasma energy in eV, times 0.99 for how fully 300 K excites the phonons, and times 0.84 for the rest: the current favours the states that scatter least, and the bands change within kT of the Fermi level. With only the temperature and the phonons' excitation changed, as in Ziman's formula, it rises by 0.337% per K at 300 K, and falls to 50.8 μΩ cm at 77 K, where that formula errs high. Half of the resistivity at 77 K comes from phonons under 5.6 meV.", "The mean free path, weighted by the current, is 0.761 nm. That is so short that a real crystal's resistivity would begin to saturate, below this value. A square wire 8 nm wide along an edge of the cubic cell would have 224 μΩ cm, if its walls scatter every electron diffusely. Wires in other directions may differ: in our two tests on cubic metals, they gave up to 7% more in NiAl, and about twice as much in ReO₃.", "By Drude's formula, the resistivity is scaled from the plasma energy on the Fermi surface's mesh to the converged one. The mean free path isn't scaled, and its change with the mesh isn't given. With an eighth of the points on the mesh for the Fermi surface, the resistivity comes out within 1%, and the wire's differs by 1%. The full mesh's density of states is within 3% of the converged one. The phonons' own mesh wasn't refined. The phonons were calculated directly at none of the wavevectors that would double the primitive cell, so an instability there could be missed.", "Its λ is over 1.3, and one so large is often overstated. In our test, three compounds with one got about two to four times the λ that measurements give. The resistivity rises with λ. The Fermi level lies on a narrow peak, where the density of states is 52% above its mean over about 0.2 eV either way. The smeared phonons don't feel that peak, and scattering would wash it out, so λ may be too high. Spin fluctuations are left out, and if they are strong here they would add to the resistivity.", "The remaining notes are on the crystal's structure and ground state.", "The crystal lies 6 meV per atom above another structure of this formula, one built by analogy with a form of Pr₃In, in space group P6_3/mmc.", "The magnetic order is undecided, since the lowest states are too close to rank with confidence. DFT often gives a metal weak moments that the real one lacks, so this one's may not be real."]}, "run_times": {"this_property": ["r²SCAN single point (4 atoms, 5×5×5 k-mesh): 3 s on 4 vCPUs (AMD EPYC).", "r²SCAN relaxation (4 atoms, 500 k-points, 4 steps): 7 s on 4 vCPUs (AMD EPYC).", "r²SCAN relaxation (4 atoms, 13×13×13 k-mesh, 3 steps): 5 s on 16 vCPUs (AMD EPYC).", "r²SCAN DFPT electron–phonon coupling with its ground state, Boltzmann resistivity and Eliashberg equations (4 atoms, 9×9×9 k-mesh, 3×3×3 q-mesh, 20×20×20 fine k- and q-mesh): 3.4 min on 16 vCPUs (AMD EPYC).", "Together these used 57 vCPU-minutes."]}}